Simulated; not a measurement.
{"formula": "KH4C2PO6", "space_group": "P2_1", "property": "phonon spectrum", "method": {"name": "harmonic phonons by finite displacements in r²SCAN", "program": "The DFT code for the forces and phonopy 4.13 for the dynamical matrices, with our own scripts for the force constants, their interpolation and the sums", "known_error": "In our tests of r²SCAN on insulators without moments, the highest optical frequency at Γ, without any longitudinal shift, was typically 1.3% from the measured one (91 crystals) and the entropy at 298 K 1.2% (62), with nine in ten within about 6 and 4%, but one soft polar mode was 30% too low. Those tests had phonopy's usual interpolation, and not this one, which hasn't been tested against measurement. It's least sure for the softest sound waves, which it can make too stiff or too soft, and so for the displacements, above all in layers, chains or molecules."}, "notes": ["The force constants are from frozen waves at 8 distinct wavevectors, on a superlattice that is at least 9 Å across.", "The LO–TO splitting is from Born charges and ε∞ found by perturbation theory with r²SCAN.", "On a superlattice under 10 Å across the displacements may be off by 5% or more, since it has few of the long waves on which they rest.", "The sums over the modes are given whether or not the crystal survives to each temperature, and leave out anharmonicity and thermal expansion.", "An instability between the calculated wavevectors could be missed, as could a weak one to a uniform strain.", "The Debye temperature is that of a Debye spectrum with the same mean frequency, and can lie far from the usual one, which rests on the sound waves.", "Wavevectors q are in the reciprocal axes of the conventional cell.", "The remaining notes are on the crystal's structure and ground state.", "The gap in r²SCAN is typically 20 to 30% too narrow, by our tests."], "structure": {"cell": {"a": 7.89, "b": 4.591, "c": 8.589, "beta": 100.09}, "sites": [["K", "2a", 0.2136, 0, 0.0305], ["H", "2a", 0.0492, 0.3714, 0.7137], ["H", "2a", 0.2142, 0.2611, 0.4991], ["H", "2a", 0.3813, 0.3989, 0.4077], ["H", "2a", 0.4781, 0.1029, 0.792], ["C", "2a", 0.1343, 0.5863, 0.33], ["C", "2a", 0.2691, 0.4602, 0.4583], ["P", "2a", 0.3692, 0.5536, 0.7617], ["O", "2a", 0.0579, 0.8196, 0.3699], ["O", "2a", 0.1012, 0.4705, 0.199], ["O", "2a", 0.2129, 0.4367, 0.8205], ["O", "2a", 0.318, 0.6643, 0.583], ["O", "2a", 0.4549, 0.8095, 0.8524], ["O", "2a", 0.4941, 0.8078, 0.2454]], "relaxed_in": "r²SCAN", "starting_structure": "a measured one from the Crystallography Open Database"}, "values": {"has_imaginary_modes": false, "highest_frequency_cm-1": 3113, "optical_frequencies_at_gamma_cm-1": [62, 71, 77, 89, 91, 96, 102, 111, 116, 118, 126, 132, 132, 138, 151, 153, 172, 175, 179, 191, 193, 226, 232, 285, 289, 368, 369, 378, 411, 449, 458, 496, 503, 524, 534, 548, 578, 590, 591, 680, 689, 851, 857, 910, 911, 947, 959, 993, 997, 1012, 1016, 1043, 1050, 1080, 1093, 1106, 1107, 1144, 1151, 1264, 1267, 1282, 1282, 1335, 1343, 1378, 1380, 1457, 1462, 1498, 1502, 1666, 1682, 2454, 2459, 2487, 2492, 3039, 3039, 3113, 3113], "frequencies_at_zone_boundary_cm-1": {"q = (1/2, 0, 0)": [32, 42, 48, 53, 73, 74, 88, 92, 100, 109, 111, 115, 116, 117, 123, 129, 134, 148, 158, 167, 183, 186, 190, 201, 222, 243, 290, 293, 366, 373, 378, 425, 452, 459, 496, 509, 529, 530, 560, 571, 588, 593, 676, 695, 852, 856, 910, 913, 949, 958, 993, 1003, 1011, 1015, 1038, 1062, 1083, 1092, 1115, 1116, 1162, 1163, 1270, 1271, 1283, 1299, 1332, 1350, 1378, 1383, 1458, 1462, 1499, 1501, 1667, 1682, 2461, 2463, 2485, 2572, 3039, 3039, 3113, 3113], "q = (1/2, 0, 1/2)": [42, 47, 61, 62, 64, 72, 77, 83, 98, 99, 109, 112, 114, 121, 127, 141, 149, 152, 158, 173, 175, 178, 186, 193, 224, 245, 288, 296, 367, 370, 378, 418, 453, 459, 498, 504, 529, 530, 548, 583, 589, 593, 676, 693, 851, 859, 910, 912, 949, 958, 995, 1000, 1011, 1016, 1040, 1058, 1083, 1086, 1117, 1118, 1160, 1162, 1265, 1278, 1286, 1290, 1332, 1345, 1379, 1383, 1458, 1462, 1499, 1500, 1677, 1681, 2459, 2462, 2505, 2514, 3039, 3039, 3113, 3113], "q = (0, 0, 1/2)": [46, 47, 51, 53, 74, 83, 87, 90, 94, 100, 111, 111, 118, 120, 127, 132, 144, 145, 152, 163, 183, 185, 188, 194, 226, 238, 287, 291, 363, 378, 380, 405, 449, 459, 495, 505, 524, 534, 565, 581, 590, 591, 680, 690, 856, 858, 910, 913, 947, 959, 993, 1002, 1013, 1016, 1052, 1060, 1080, 1102, 1103, 1123, 1144, 1151, 1264, 1268, 1282, 1282, 1337, 1342, 1380, 1380, 1457, 1462, 1498, 1502, 1682, 1683, 2456, 2459, 2499, 2503, 3039, 3039, 3113, 3113], "q = (1/2, 1/2, 0)": [52, 52, 78, 78, 86, 86, 97, 97, 100, 100, 113, 113, 121, 121, 135, 135, 142, 142, 156, 156, 181, 181, 223, 223, 261, 261, 315, 315, 352, 352, 385, 385, 441, 441, 499, 499, 526, 526, 577, 577, 593, 593, 682, 682, 846, 846, 909, 909, 941, 941, 996, 996, 1016, 1016, 1074, 1074, 1085, 1085, 1108, 1108, 1175, 1175, 1270, 1270, 1291, 1291, 1348, 1348, 1382, 1382, 1463, 1463, 1501, 1501, 1686, 1686, 2450, 2450, 2620, 2620, 3039, 3039, 3113, 3113], "q = (1/2, 1/2, 1/2)": [54, 54, 62, 62, 87, 87, 95, 95, 104, 104, 110, 110, 115, 115, 138, 138, 143, 143, 164, 164, 183, 183, 223, 223, 260, 260, 311, 311, 353, 353, 386, 386, 440, 440, 500, 500, 525, 525, 578, 578, 593, 593, 682, 682, 846, 846, 909, 909, 941, 941, 997, 997, 1016, 1016, 1074, 1074, 1085, 1085, 1108, 1108, 1175, 1175, 1270, 1270, 1291, 1291, 1348, 1348, 1382, 1382, 1463, 1463, 1501, 1501, 1686, 1686, 2450, 2450, 2618, 2618, 3039, 3039, 3113, 3113], "q = (0, 1/2, 0)": [59, 59, 71, 71, 90, 90, 95, 95, 102, 102, 111, 111, 120, 120, 133, 133, 148, 148, 158, 158, 175, 175, 228, 228, 261, 261, 312, 312, 354, 354, 386, 386, 441, 441, 499, 499, 526, 526, 576, 576, 593, 593, 682, 682, 846, 846, 909, 909, 942, 942, 996, 996, 1016, 1016, 1067, 1067, 1089, 1089, 1107, 1107, 1181, 1181, 1269, 1269, 1288, 1288, 1349, 1349, 1383, 1383, 1463, 1463, 1501, 1501, 1686, 1686, 2452, 2452, 2620, 2620, 3039, 3039, 3113, 3113], "q = (0, 1/2, 1/2)": [63, 63, 72, 72, 86, 86, 97, 97, 106, 106, 113, 113, 125, 125, 132, 132, 144, 144, 152, 152, 173, 173, 228, 228, 262, 262, 315, 315, 352, 352, 385, 385, 441, 441, 499, 499, 527, 527, 578, 578, 593, 593, 681, 681, 846, 846, 909, 909, 941, 941, 997, 997, 1015, 1015, 1068, 1068, 1089, 1089, 1107, 1107, 1181, 1181, 1269, 1269, 1288, 1288, 1348, 1348, 1383, 1383, 1463, 1463, 1501, 1501, 1686, 1686, 2452, 2452, 2617, 2617, 3039, 3039, 3113, 3113]}, "dispersion_cm-1": {"(ζ, 0, 0)": {"ζ = 0": [0, 0, 0, 62, 71, 77, 89, 92, 96, 102, 111, 116, 118, 129, 132, 138, 138, 151, 153, 172, 175, 186, 191, 193, 232, 234, 289, 297, 368, 369, 378, 424, 450, 458, 501, 503, 524, 535, 558, 578, 590, 592, 680, 689, 852, 857, 910, 913, 947, 960, 993, 1004, 1012, 1015, 1044, 1050, 1080, 1102, 1107, 1116, 1151, 1172, 1264, 1274, 1282, 1297, 1335, 1351, 1380, 1380, 1457, 1463, 1498, 1502, 1666, 1682, 2454, 2461, 2492, 2575, 3039, 3039, 3113, 3113], "ζ = 1/4*": [20, 25, 43, 62, 64, 75, 87, 93, 97, 105, 112, 114, 118, 125, 129, 132, 136, 150, 155, 171, 180, 184, 190, 197, 225, 240, 291, 294, 367, 371, 378, 424, 451, 458, 498, 507, 525, 533, 559, 575, 589, 593, 677, 692, 852, 857, 910, 913, 948, 959, 993, 1004, 1011, 1016, 1040, 1057, 1081, 1096, 1112, 1116, 1154, 1169, 1267, 1274, 1282, 1298, 1333, 1351, 1379, 1382, 1457, 1462, 1498, 1502, 1667, 1682, 2458, 2461, 2489, 2573, 3039, 3039, 3113, 3113], "ζ = 1/2": [32, 42, 48, 53, 73, 74, 88, 92, 100, 109, 111, 115, 116, 117, 123, 129, 134, 148, 158, 167, 183, 186, 190, 201, 222, 243, 290, 293, 366, 373, 378, 425, 452, 459, 496, 509, 529, 530, 560, 571, 588, 593, 676, 695, 852, 856, 910, 913, 949, 958, 993, 1003, 1011, 1015, 1038, 1062, 1083, 1092, 1115, 1116, 1162, 1163, 1270, 1271, 1283, 1299, 1332, 1350, 1378, 1383, 1458, 1462, 1499, 1501, 1667, 1682, 2461, 2463, 2485, 2572, 3039, 3039, 3113, 3113]}, "(0, ζ, 0)": {"ζ = 0": [0, 0, 0, 62, 71, 77, 90, 91, 102, 104, 111, 116, 119, 126, 132, 132, 138, 151, 156, 172, 177, 179, 193, 207, 226, 235, 285, 296, 368, 369, 386, 411, 449, 459, 496, 523, 526, 534, 548, 578, 591, 592, 680, 689, 851, 864, 910, 911, 951, 959, 997, 1001, 1012, 1017, 1043, 1057, 1081, 1093, 1106, 1107, 1144, 1201, 1265, 1267, 1282, 1285, 1343, 1345, 1378, 1384, 1458, 1462, 1499, 1502, 1666, 1693, 2459, 2487, 2491, 2591, 3039, 3039, 3113, 3113], "ζ = 1/4*": [40, 50, 58, 69, 80, 80, 93, 96, 104, 110, 113, 114, 120, 123, 139, 140, 150, 153, 162, 163, 175, 175, 212, 218, 232, 241, 285, 300, 367, 369, 382, 398, 447, 449, 503, 510, 524, 526, 559, 584, 592, 593, 681, 686, 848, 855, 909, 910, 947, 952, 995, 998, 1012, 1018, 1061, 1067, 1085, 1090, 1104, 1106, 1156, 1195, 1267, 1268, 1286, 1286, 1345, 1347, 1380, 1384, 1460, 1463, 1500, 1502, 1674, 1692, 2457, 2472, 2540, 2620, 3039, 3039, 3113, 3113], "ζ = 1/2": [59, 59, 71, 71, 90, 90, 95, 95, 102, 102, 111, 111, 120, 120, 133, 133, 148, 148, 158, 158, 175, 175, 228, 228, 261, 261, 312, 312, 354, 354, 386, 386, 441, 441, 499, 499, 526, 526, 576, 576, 593, 593, 682, 682, 846, 846, 909, 909, 942, 942, 996, 996, 1016, 1016, 1067, 1067, 1089, 1089, 1107, 1107, 1181, 1181, 1269, 1269, 1288, 1288, 1349, 1349, 1383, 1383, 1463, 1463, 1501, 1501, 1686, 1686, 2452, 2452, 2620, 2620, 3039, 3039, 3113, 3113]}, "(0, 0, ζ)": {"ζ = 0": [0, 0, 0, 62, 71, 77, 89, 91, 96, 102, 111, 117, 118, 126, 132, 132, 144, 151, 153, 175, 177, 180, 191, 203, 227, 232, 287, 289, 368, 369, 378, 411, 449, 458, 496, 503, 524, 534, 568, 578, 590, 591, 680, 691, 857, 857, 910, 913, 947, 959, 993, 1003, 1014, 1015, 1050, 1061, 1080, 1098, 1107, 1123, 1144, 1151, 1264, 1268, 1282, 1282, 1335, 1343, 1379, 1380, 1457, 1462, 1498, 1502, 1682, 1682, 2454, 2460, 2492, 2512, 3039, 3039, 3113, 3113], "ζ = 1/4*": [26, 26, 45, 62, 69, 77, 88, 90, 95, 103, 108, 117, 121, 124, 126, 134, 145, 146, 152, 169, 180, 182, 192, 197, 226, 235, 287, 290, 365, 374, 379, 408, 449, 458, 495, 504, 524, 534, 566, 580, 590, 591, 680, 691, 856, 858, 910, 913, 947, 959, 993, 1003, 1013, 1016, 1051, 1061, 1080, 1099, 1106, 1123, 1144, 1151, 1264, 1268, 1282, 1283, 1336, 1343, 1380, 1380, 1457, 1462, 1498, 1502, 1682, 1683, 2455, 2459, 2494, 2508, 3039, 3039, 3113, 3113], "ζ = 1/2": [46, 47, 51, 53, 74, 83, 87, 90, 94, 100, 111, 111, 118, 120, 127, 132, 144, 145, 152, 163, 183, 185, 188, 194, 226, 238, 287, 291, 363, 378, 380, 405, 449, 459, 495, 505, 524, 534, 565, 581, 590, 591, 680, 690, 856, 858, 910, 913, 947, 959, 993, 1002, 1013, 1016, 1052, 1060, 1080, 1102, 1103, 1123, 1144, 1151, 1264, 1268, 1282, 1282, 1337, 1342, 1380, 1380, 1457, 1462, 1498, 1502, 1682, 1683, 2456, 2459, 2499, 2503, 3039, 3039, 3113, 3113]}}, "density_of_states": {"bin_width_cm-1": 200, "percent_of_modes": [27, 11, 12, 2, 9, 12, 10, 5, 2, 0, 0, 0, 4, 1, 0, 5]}, "mean_frequency_cm-1": 865, "mean_frequency_by_element_cm-1": {"K": 118, "H": 1630, "C": 905, "P": 633, "O": 505}, "debye_temperature_of_the_mean_frequency_K": 1659, "widest_gap_cm-1": 754, "branch_groups": [{"branches": 26, "range_cm-1": [0, 264], "kinetic_energy_percent": {"O": 55, "K": 23, "C": 11}}, {"branches": 2, "range_cm-1": [285, 315], "kinetic_energy_percent": {"O": 77, "C": 11}}, {"branches": 4, "range_cm-1": [352, 425], "kinetic_energy_percent": {"O": 87}}, {"branches": 2, "range_cm-1": [440, 460], "kinetic_energy_percent": {"O": 83}}, {"branches": 4, "range_cm-1": [495, 535], "kinetic_energy_percent": {"O": 64, "P": 20}}, {"branches": 4, "range_cm-1": [548, 594], "kinetic_energy_percent": {"O": 52, "C": 24, "H": 13, "P": 11}}, {"branches": 2, "range_cm-1": [676, 695], "kinetic_energy_percent": {"O": 51, "C": 32, "H": 12}}, {"branches": 2, "range_cm-1": [846, 864], "kinetic_energy_percent": {"O": 63, "C": 17, "P": 15}}, {"branches": 2, "range_cm-1": [909, 914], "kinetic_energy_percent": {"O": 47, "C": 37, "H": 14}}, {"branches": 2, "range_cm-1": [941, 960], "kinetic_energy_percent": {"O": 63, "P": 22, "H": 11}}, {"branches": 4, "range_cm-1": [993, 1018], "kinetic_energy_percent": {"H": 60, "C": 27}}, {"branches": 6, "range_cm-1": [1037, 1125], "kinetic_energy_percent": {"O": 41, "H": 33, "C": 14, "P": 13}}, {"branches": 2, "range_cm-1": [1144, 1201], "kinetic_energy_percent": {"O": 49, "P": 36, "H": 13}}, {"branches": 4, "range_cm-1": [1264, 1299], "kinetic_energy_percent": {"H": 88}}, {"branches": 2, "range_cm-1": [1332, 1351], "kinetic_energy_percent": {"H": 37, "C": 32, "O": 30}}, {"branches": 2, "range_cm-1": [1378, 1384], "kinetic_energy_percent": {"H": 72, "C": 25}}, {"branches": 2, "range_cm-1": [1457, 1464], "kinetic_energy_percent": {"H": 92}}, {"branches": 2, "range_cm-1": [1498, 1502], "kinetic_energy_percent": {"H": 56, "C": 35}}, {"branches": 2, "range_cm-1": [1666, 1693], "kinetic_energy_percent": {"C": 63, "O": 30}}, {"branches": 4, "range_cm-1": [2447, 2631], "kinetic_energy_percent": {"H": 91}}, {"branches": 2, "range_cm-1": [3039, 3039], "kinetic_energy_percent": {"H": 94}}, {"branches": 2, "range_cm-1": [3113, 3113], "kinetic_energy_percent": {"H": 91}}], "zero_point_energy_meV_per_atom": 160.9, "vibrational_free_energy_meV_per_atom": {"50 K": 161, "100 K": 159, "200 K": 151, "298 K": 138, "600 K": 76, "1000 K": -49}, "vibrational_entropy_J_per_K_mol_atoms": {"50 K": 1.7, "100 K": 4.9, "200 K": 10.2, "298 K": 14.5, "600 K": 24.9, "1000 K": 34.8}, "isochoric_heat_capacity_J_per_K_mol_atoms": {"50 K": 3.1, "100 K": 6.1, "200 K": 9.5, "298 K": 12.1, "600 K": 17.6, "1000 K": 21.0}, "isochoric_specific_heat_at_298_K_J_per_g_K": 0.873, "mean_on_site_force_constant_N_per_m": {"K": 38, "H": 201, "C": 858, "P": 1051, "O": 424}, "rms_displacement_along_one_axis_at_298_K_Å": {"K": 0.153, "H": 0.189, "C": 0.134, "P": 0.116, "O": 0.151}, "rms_displacement_along_one_axis_at_0_K_Å": {"K": 0.066, "H": 0.132, "C": 0.064, "P": 0.048, "O": 0.071}, "rms_displacement_by_axis_at_298_K_Å": {"K": {"a": 0.153, "b": 0.16, "c": 0.148}, "H": {"a": 0.199, "b": 0.187, "c": 0.185}, "C": {"a": 0.141, "b": 0.14, "c": 0.123}, "P": {"a": 0.129, "b": 0.101, "c": 0.122}, "O": {"a": 0.163, "b": 0.146, "c": 0.148}}}, "ground_state": {"method": "r²SCAN", "program": "dft", "energy_above_hull_meV_per_atom": 101, "magnetic_order": "none"}, "notes_on_the_results": {"notes": ["For the interpolation, each force constant, apart from the dipoles' part, which is summed by Ewald's method, is shared among its pair's periodic images, with weights that fall as the seventh power of their distance, and the shares are then adjusted to meet Born and Huang's conditions of rotational invariance and zero stress. That leaves the modes at the superlattice's own wavevectors as they were calculated.", "The optical frequencies at Γ are without the shift of the longitudinal modes, which takes none above the highest.", "The zone's boundary is listed only where a wave doubles the cell. The softest mode there has 48% of its kinetic energy on O, 24% on K and 21% on P.", "The dispersion's lines are in the reciprocal axes of the conventional cell, and run from Γ up to the wave that doubles the primitive cell. A point with * is interpolated, which is least sure for the lowest branches, and can make a real mode imaginary, or an imaginary one real. At ζ = 0 the longitudinal modes have their shift for that direction. On a superlattice under 10 Å across, a low mode with * can be off by half or more, as one was in our test of HfVGe."]}, "run_times": {"this_property": ["r²SCAN single point, 379 runs: from 8 s (28 atoms, 64 k-points) to 50 s (56 atoms, 32 k-points) on 16 vCPUs, summing to 1.9 h.", "r²SCAN DFPT permittivity and Born charges with their ground state (28 atoms, 32 k-points, further k-points of its own for the field's response): 14 s on 16 vCPUs (AMD EPYC).", "phonopy, phonon spectrum and thermal properties from given force constants (28 atoms): 9 s on 4 vCPUs (AMD EPYC).", "phonopy, phonon spectrum and thermal properties from given force constants (28 atoms): 91 s on 1 vCPU (Intel Xeon).", "phonopy, phonon density of states from given force constants (28 atoms): 26 s on 1 vCPU (Intel Xeon).", "phonopy, phonon dispersion from given force constants (28 atoms): 1 s on 1 vCPU (Intel Xeon).", "Together these used 31 vCPU-hours."]}}